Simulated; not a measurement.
{"formula": "FeCo2Pd6", "space_group": "C2/m", "property": "plasma frequency and Fermi velocity", "method": {"name": "r²SCAN", "program": "The DFT code and BoltzTraP2 26.3.1", "known_error": "In our tests on 28 metals, its plasma frequencies missed the measured ones by 13% in the median and were mostly too high, most of all in the magnets Fe and FeSn, at 1.7 and 2.6 times the measured."}, "notes": ["The sums over the Fermi surface are at 300 K, without spin–orbit coupling. The plasma frequency is Drude's, unscreened. All electrons are taken to have one mean free path λ, which isn't calculated. Correlations that make electrons heavier are left out.", "These are the figures of the magnetic order that is given, and can change much with that order.", "The remaining notes are on the crystal's structure and ground state.", "r²SCAN puts the magnetic metals Cr, Fe and Co too low in energy beside many of their compounds, so one that has been made can seem unstable, most of all where that element is among its competing phases.", "r²SCAN can give a metal moments that are too large, or that the real one lacks, and can choose the wrong order."], "caution": "Some of these results are doubtful; see the notes after them.", "structure": {"cell": {"a": 8.718, "b": 3.936, "c": 7.961, "beta": 113.2}, "sites": [["Fe", "2a", 0, 0, 0], ["Co", "4i", 0.3073, 0, 0.1047], ["Pd", "4i", 0.018, 0, 0.6866], ["Pd", "4i", 0.3285, 0, 0.4398], ["Pd", "4i", 0.3557, 0, 0.803]], "relaxed_in": "r²SCAN", "starting_structure": "a calculated one from the Alexandria database"}, "values": {"plasma_frequency_eV": 5.09, "rms_fermi_velocity_1e5_m_per_s": 4.71, "resistivity_times_mean_free_path_1e-16_ohm_m2": 12.3, "lowest_plasma_frequency_eV": 4.98, "highest_plasma_frequency_eV": 5.17, "resistivity_times_mean_free_path_along_best_axis_1e-16_ohm_m2": 11.4, "resistivity_times_mean_free_path_along_worst_axis_1e-16_ohm_m2": 13.4, "spin_polarisation_of_current_percent": 68}, "ground_state": {"method": "r²SCAN", "program": "dft", "energy_above_hull_meV_per_atom": 40, "magnetic_order": "ferromagnetic"}, "notes_on_the_results": {"notes": ["The plasma frequency is 5.17 eV at 7° from c, 5.11 along b and 4.98 at 7° from the normal to the bc plane, with a root mean square of 5.09.", "The resistivity times λ is 11.4 × 10⁻¹⁶ Ω m² along b, 12.2 at 7° from [10−1] and 13.4 at 13° from [101], with a harmonic mean of 12.3.", "The mean plasma frequency is 4.66 eV for the majority spin and 2.03 eV for the minority spin, which add in squares. In these sums the two spins have 0.13 and 0.49 states per eV and atom, with root-mean-square velocities of 9.40 and 2.12 × 10⁵ m/s. With one relaxation time, the current's spin polarisation is 68%, in favour of the majority spin.", "A check of the slopes at some points suggests that the interpolation makes the plasma frequency about 3% too low."]}, "run_times": {"this_property": ["r²SCAN single point with band energies, 45 runs (9 atoms, 960 k-points, spin-polarised): from 29 s (bands at 414 k-points) to 58 s (bands at 416 k-points) on 16 vCPUs (AMD EPYC), summing to 35 min.", "BoltzTraP2, band interpolation and Boltzmann transport, 3 runs (9 atoms, 14 bands): from 30 s (163 irreducible k-points) to 30 s (1,320 irreducible k-points) on 4 vCPUs (AMD EPYC), summing to 90 s.", "BoltzTraP2, band interpolation and Boltzmann transport, 2 runs (9 atoms): 65 s (14 bands, 3,727 irreducible k-points) and 9.2 min (15 bands, 10,409 irreducible k-points) on 32 vCPUs (AMD EPYC).", "Together these used 15 vCPU-hours."]}}